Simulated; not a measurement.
{"formula": "FeSc2PuO8", "space_group": "Cmmm", "property": "relaxed structure and formation energy", "method": {"name": "r²SCAN+U (U = 2.5 eV on Fe)", "program": "dft", "known_error": "On oxides and halides with a U in our tests, it missed measured formation enthalpies by 0.03 eV per atom and volumes by 1% on average."}, "notes": ["A learned potential took the relaxation's first steps, and DFT finished it. No distortion of lower symmetry was looked for, except any that an order of spins or orbitals brings, so the crystal may be unstable against one.", "The values with spin–orbit coupling rest on a further run, with no atom moved and the spins started along c. All the others leave it out. With Pa to Cm we haven't tested the coupling's effect on the formation energy against measurement, and it can differ much between functionals and between programs.", "The hull is built from a list of measured and predicted phases of these elements, in the same method. Most of those were relaxed by a learned potential and then loosely by DFT, which in a few left the potential's cell as it was.", "The energies of the metals with a U, and of O₂, F₂ and Cl₂, each have a shift that is fitted to measured formation enthalpies.", "The density takes Pu's mass number as 244.", "A label such as O1 counts that element's sites, in the structure's order.", "Our list of phases has no other structure of this formula, so none was compared.", "A partly filled 5f shell has several states in r²SCAN, and a calculation can end in one that is up to 0.1 eV per atom above the lowest, with another gap and another ranking of the magnetic orders.", "The moments on plutonium are the spins alone, without the orbital moment, which opposes the spin and is usually as large or larger. The real moments on plutonium, and their order, may be quite different, or they may vanish.", "Plutonium has no stable isotope, so this crystal is radioactive.", "Its gap is called direct or indirect in the zone of the magnetic cell, which is twice as large as the crystal's primitive cell and folds its bands. r²SCAN puts the filled 5f levels of plutonium too high and the empty ones too low, so the real gap may be much wider than r²SCAN's, as it was by 1.5 to 2 eV in our tests of three dioxides.", "With spin–orbit coupling a gap in r²SCAN+U is usually too narrow, so it needn't be nearer the real one than the gap without.", "r²SCAN+U can choose the wrong magnetic order, or give one to a crystal that really has none."], "structure": {"cell": {"a": 6.588, "b": 6.871, "c": 6.421}, "sites": [["Fe", "2a", 0, 0, 0], ["Sc", "4l", 0, 0.5, 0.2328], ["Pu", "2d", 0, 0, 0.5], ["O", "4g", 0.2944, 0, 0], ["O", "4h", 0.2986, 0, 0.5], ["O", "8n", 0, 0.1888, 0.259]], "relaxed_in": "r²SCAN+U (U = 2.5 eV on Fe)", "before_relaxation": {"source": "a calculated one from the Alexandria database", "space_group": "Cmmm", "cell": {"a": 6.668, "b": 6.954, "c": 6.453}, "sites": [["Fe", "2a", 0, 0, 0], ["Sc", "4l", 0, 0.5, 0.2328], ["Pu", "2d", 0, 0, 0.5], ["O", "4g", 0.2955, 0, 0], ["O", "4h", 0.2983, 0, 0.5], ["O", "8n", 0, 0.1887, 0.2588]]}}, "values": {"formation_energy_eV_per_atom": -2.852, "energy_above_hull_meV_per_atom": 66, "band_gap_eV": 1.48, "gap_is_direct": false, "least_direct_gap_eV": 1.49, "density_g_per_cm3": 5.92, "volume_Å3_per_atom": 12.11, "magnetic_order": "antiferromagnetic", "kind_of_order_is_decided_in_this_method": true, "net_moment_μB_per_formula_unit": 0.0, "formation_energy_with_spin_orbit_eV_per_atom": -2.907, "band_gap_with_spin_orbit_eV": 1.24, "dimensions_of_bonding": 3, "is_polar": false, "nearest_neighbours_Å": {"Fe–O": 1.94, "Pu–O": 1.97, "Sc–O": 2.02}, "neighbours": {"Fe": "6 O (2 at 1.94 and 4 at 2.11 Å) [FeO₆ octahedron, angles 76 to 104°]", "Sc": "6 O (2 at 2.02, 2 at 2.14 and 2 at 2.17 Å) [ScO₆ octahedron, angles 75 to 100°]", "Pu": "6 O (2 at 1.97 and 4 at 2.02 Å) [PuO₆ octahedron, angles 80 to 100°]", "O1": "1 Fe at 1.94 Å and 2 Sc at 2.02 Å", "O2": "1 Pu at 1.97 Å and 2 Sc at 2.17 Å", "O3": "1 Pu at 2.02 Å, 1 Fe at 2.11 Å and 1 Sc at 2.14 Å"}, "shortest_distances_of_other_pairs_Å": {"Sc–Sc": 2.99, "Fe–Pu": 3.21, "Fe–Sc": 3.62, "Sc–Pu": 3.71}, "lowest_mixture_of_other_formulas": [{"formula": "Sc2O3", "space_group": "Ia-3", "share_of_atoms": 0.417, "formation_energy_eV_per_atom": -3.946, "structure_is_from": "the Materials Project"}, {"formula": "PuO2", "space_group": "Fm-3m", "share_of_atoms": 0.25, "formation_energy_eV_per_atom": -3.679, "structure_is_from": "the Materials Project"}, {"formula": "Fe2O3", "space_group": "R-3c", "share_of_atoms": 0.208, "formation_energy_eV_per_atom": -1.703, "structure_is_from": "the Materials Project"}, {"formula": "O2", "share_of_atoms": 0.125}], "energy_above_that_mixture_meV_per_atom": 66}, "notes_on_the_results": {"notes": ["Through its 6 O, Fe shares edges with 2 Pu, and corners with 8 Sc. Through its 6 O, Sc shares edges with 2 Sc, and corners with 4 Fe and 4 Pu. Through its 6 O, Pu shares edges with 2 Fe, and corners with 8 Sc.", "The formation energy is relative to Fe's fitted energy, hcp Sc (ferromagnetic in r²SCAN, unlike the real metal; the moments lower that metal by about 40 meV per Sc atom), distorted δ-Pu (not its usual form, antiferromagnetic in r²SCAN, unlike the real metal) and O₂'s fitted energy.", "Occupations of the d shells' natural orbitals, out of 1 for each spin, with U = 2.5 eV on Fe: Fe, majority 1.00 × 2, 0.99 × 2, 0.98 and minority 0.26, 0.23, 0.12, 0.09, 0.06."]}, "run_times": {"relaxation_and_ground_state": ["The learned potential PET-OMat, first guess at the structure, which DFT may not use (12 atoms): 15 s on 4 vCPUs (AMD EPYC).", "r²SCAN+U single point, 16 runs: from 8 s (12 atoms, 36 k-points, spin-polarised, light settings) to 2.2 min (12 atoms, 72 k-points, spin-polarised) on 4 vCPUs, summing to 9.7 min.", "r²SCAN+U single point, 2 runs (spin-polarised): 15 s (12 atoms, 72 k-points) and 16 s (24 atoms, 128 k-points) on 16 vCPUs (AMD EPYC).", "r²SCAN+U relaxation, 2 runs (12 atoms, spin-polarised): 28 s (72 k-points, 11 steps) and 1.8 min (144 k-points, 9 steps) on 16 vCPUs.", "r²SCAN+U search for the lowest filling of the orbitals (12 atoms, 3×3×3 k-mesh, spin-polarised, light settings): 29 s on 4 vCPUs (Intel Xeon).", "r²SCAN+U single point with band energies, 3 runs (24 atoms, spin-polarised): from 18 s (24 k-points, bands at 13 k-points) to 94 s (128 k-points, bands at 19 k-points) on 16 vCPUs (Intel Xeon), summing to 3.0 min.", "r²SCAN+U+SOC single point with band energies, 2 runs (24 atoms, 24 k-points): 65 s (bands at 13 k-points) and 17 min (with a search for the band edges over many further k-points) on 16 vCPUs.", "Together these used 7.1 vCPU-hours."]}}